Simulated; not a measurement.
{"formula": "Pt4Si", "space_group": "P4/nmm", "property": "surface energy and work function", "of": {"face": "(0 0 1)", "terminations": ["2 Pt, with Si at 1.38 Å beneath it as cut", "2 Pt, with 2 Pt at 2.07 Å and Si at 3.46 Å beneath it as cut"]}, "method": {"name": "r²SCAN on a slab", "program": "dft", "known_error": "In our r²SCAN tests, work functions were 0.2 eV too low on average and up to 0.7 (37 faces of 16 crystals), and five elements' mean surface energies within 21% of measurement; compounds' are untested."}, "notes": ["The surface stress is rough: in our test on one face of a metal, it went from 0.8 to 1.9 N/m with the mesh and the thickness.", "The cut breaks 51.3 Pt–Pt (2.86 Å) bonds per nm², for the two new faces together.", "The slab's two sides differ, so its energy and stress are their means, and any pair of numbers is in the order of the terminations.", "The slab is bare and stoichiometric. A learned potential (PET-OMat) chose its cut and starting positions, from which r²SCAN relaxed it, with its middle held. A reconstruction may have been missed, and no other thickness was tried.", "The values leave out spin–orbit coupling."], "structure": {"origin_choice": 2, "cell": {"a": 3.949, "c": 9.865}, "sites": [["Pt", "2a", 0.75, 0.25, 0], ["Pt", "2c", 0.25, 0.25, 0.4996], ["Pt", "4f", 0.75, 0.25, 0.2901], ["Si", "2c", 0.25, 0.25, 0.1497]], "relaxed_in": "r²SCAN", "starting_structure": "a calculated one, made by putting other elements into a structure from the Materials Project or the Crystallography Open Database and relaxing it with the learned potential PET-OMat", "slab": {"atoms": 20, "thickness_A": 19.7, "surface_cell": {"a": 3.95, "b": 3.95, "gamma": 90.0}}}, "values": {"mean_surface_energy_J_per_m2": 1.92, "work_function_eV": [5.5, 5.84], "mean_tensile_surface_stress_averaged_over_directions_N_per_m": 3.6, "outer_atoms_move_out_from_slab_middle_A": [{"Pt": 0.02}, {"Pt": -0.04}]}, "ground_state": {"method": "r²SCAN", "program": "dft", "energy_above_hull_meV_per_atom": 4, "magnetic_order": "none"}, "notes_on_the_results": {"notes": ["Another cut of this face gives 1.84 J/m², as the mean of its two sides."]}, "run_times": {"this_property": ["The learned potential PET-OMat, first guess at the structure, which DFT may not use (10 atoms): 8 s on 4 vCPUs (Intel Xeon).", "The learned potential PET-OMat, screening and relaxations of candidate slabs, 3 runs (at most 112 atoms): from 34 s (1 face) to 3.4 min (12 faces) on 16 vCPUs (AMD EPYC), summing to 4.9 min.", "r²SCAN relaxation in a fixed cell (50 atoms, 21 k-points, cell with vacuum, 5 steps): 84 s on 16 vCPUs (AMD EPYC).", "r²SCAN single point, 2 runs: 2.4 min (10 atoms, 1,550 k-points) and 3.2 min (50 atoms, 50 k-points, cell with vacuum) on 4 vCPUs.", "r²SCAN single point (20 atoms, 700 k-points): 23 s on 16 vCPUs (AMD EPYC).", "r²SCAN relaxation in a fixed cell, 3 runs (cell with vacuum): from 16 s (20 atoms, 100 k-points, 4 steps) to 35 s (30 atoms, 40 k-points, 5 steps) on 16 vCPUs (AMD EPYC), summing to 84 s.", "r²SCAN single point, 5 runs: from 10 s (10 atoms, 1,372 k-points) to 42 s (40 atoms, 100 k-points, cell with vacuum) on 16 vCPUs (AMD EPYC), summing to 2.0 min.", "Together these used 3.1 vCPU-hours.", "These runs were for 4 cuts of its faces together."]}}